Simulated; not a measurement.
{"formula": "Sr6Al7O16F", "space_group": "I-42d", "property": "point defect", "of": {"defect": "interstitial H"}, "method": {"name": "HSE06 supercell at one k-point, with the atoms held where r²SCAN left them after a search in PBEsol, and corrected for its size", "program": "VASP 6.6.1, with our DFT code for the band gap and the permittivities, and pydefect 0.10.1 for the correction", "known_error": "Hydrogen's levels were 0.09 eV from measured ones on average in eight semiconductors, though in wide gaps it came out deep where a shallow state is also seen."}, "notes": ["Charges from +1 to −1 were calculated, in a supercell of 60 atoms whose images lie 10.7 Å apart. There, at one mean-value k-point, away from Γ, VASP relaxed ten defect structures with PBEsol, and then, with r²SCAN, the best at each charge that the defect held. A relaxation stops, often at its first step in the second functional, once it is predicted to gain under 4 meV more in the first or 8 meV in the second, and that gain is counted. One that runs out of steps may have up to 50 meV left. The size correction (after Kumagai and Oba) uses a static permittivity of 9.0 to 9.4 by axis.", "Only its likeliest places were calculated, so a lower one may have been missed. Only the nearest neighbours are listed, so longer bonds may be left out.", "The remaining notes are on the crystal's structure and ground state.", "The gap in r²SCAN is typically 20 to 30% too narrow, by our tests."], "caution": "Some of these results are doubtful; see the notes after them.", "values": {"host_band_gap_eV": 5.26, "stable_charges": [1, -1], "transition_levels": [{"charges": "+1/-1", "above_valence_band_eV": 3.79, "below_conduction_band_eV": 1.48}]}, "structure": {"cell": {"a": 12.376, "c": 12.187}, "sites": [["Sr", "8c", 0, 0, 0.2993], ["Sr", "8d", 0.1057, 0.25, 0.125], ["Sr", "8d", 0.6403, 0.25, 0.125], ["Al", "4a", 0, 0, 0], ["Al", "8d", 0.3731, 0.25, 0.125], ["Al", "16e", 0.0163, 0.7301, 0.392], ["O", "16e", 0.0378, 0.2021, 0.7262], ["O", "16e", 0.048, 0.6021, 0.3373], ["O", "16e", 0.0669, 0.1907, 0.3119], ["O", "16e", 0.1474, 0.7153, 0.8309], ["F", "4b", 0, 0, 0.5]], "relaxed_in": "r²SCAN", "starting_structure": "a guess, made by putting other elements into another crystal's structure, and relaxing or resizing it with learned potentials"}, "ground_state": {"method": "r²SCAN", "program": "our DFT code", "energy_above_hull_meV_per_atom": 1, "magnetic_order": "none"}, "notes_on_the_results": {"notes": ["VASP then ran HSE06 on three of the defect's structures and on the perfect cell, with the atoms held. Those are the states that were stable in r²SCAN or might become so, and the hybrid hasn't tested any other charge. The valence-band top is the perfect cell's highest level, moved by r²SCAN's step from its k-point to the true top, and the gap of 5.3 eV is HSE06's by our DFT code.", "As the Fermi level rises through the gap, the defect's charge goes from +1 to −1. (+1/−1) lies 3.79 eV above the valence-band top and 1.48 eV below the conduction-band bottom. It takes more than one electron at once (negative U), and there the charge 0 lies 1.36 eV higher.", "Counting from the valence-band top, the study from r²SCAN's energies, in the same gap, has (+1/−1) at 3.67 eV.", "At a charge of +1, it has 1 O at 1.07 Å. At a charge of −1, it has 2 Sr at 2.61 to 2.64 Å.", "HSE06 often makes so wide a gap too narrow, by a few tenths of an eV or, in the widest, by over 2 eV, so levels may lie further from one edge or both than is given, and one just inside the true gap may be missed."]}, "run_times": {"this_property": ["Our DFT code, r²SCAN single point (60 atoms, 16 k-points): 46 s on 4 vCPUs (Intel Xeon).", "Our DFT code, HSE06 single point (60 atoms, 2×2×2 k-mesh): 3.4 min on 32 vCPUs (Intel Xeon).", "Our DFT code, r²SCAN single point with band energies (60 atoms, 3×3×3 k-mesh, bands at 4 k-points): 20 s on 16 vCPUs (Intel Xeon).", "Our DFT code, r²SCAN DFPT Γ-point phonons, permittivity and Born charges with their ground state (60 atoms, 16 k-points, further k-points of its own for the field's response): 4.0 min on 16 vCPUs (Intel Xeon).", "pydefect, finite-size charge corrections, 12 runs: 2 to 4 s each on 4 vCPUs, summing to 35 s.", "Its runs, timed or not, include those on the perfect crystal, and the semilocal search for the defect's structures."]}}